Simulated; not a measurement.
{"fragment": "SiCl4", "formula": "SiCl4", "covered_by": "O*, 15 in the cell, or 12.1 a nm²", "face": "tetragonal MoSi₂(112)", "about": "Part of a network of reactions for the thermal atomic layer deposition of MoSi2 on itself. The slab was cut from the crystal at rev-vdW-DF2's lattice (a = 3.215, c = 7.867 Å), and is 8.3 Å thick, with its lowest 57% of atoms held and Si outermost. In rev-vdW-DF2 it had the lowest surface energy of 19 endings of 9 low-index faces that aren't polar, each in its smallest cell, at chemical potentials midway between those of the film's equilibria with its two neighbouring solids. In rev-vdW-DF2's tests of this slab with Cl, CO and an adatom, a finer k-mesh than the energies' moved an energy of adsorption by up to 0.02 eV (1.8%), a wider cell (where the site was the same) by 0.03 eV (2.3%), and more held layers by 0.09 eV (7.4%), where the percentages are of those energies' mean size. Its outer atoms shift off their symmetric places, in patterns that lie within 0.02 eV a cell of one another. The film is taken to be this form of the crystal, though it may grow in another, or be amorphous.", "method": "Plane-wave PAW DFT in our DFT code. rev-vdW-DF2 made the structures and vibrations, from starts that learned potentials proposed, and r²SCAN+rVV10, optB88-vdW and RPBE are single points on those structures. optB88-vdW is close kin to rev-vdW-DF2, so their agreement shows little. RPBE has no dispersion, so it binds large fragments too weakly, to the slab and to each other. A star marks what is adsorbed. Energies are electronic, with no zero-point energy unless they say so. PET-MAD ran with D3 dispersion. The slab is Mo24Si60, with its lowest 48 atoms held, in a cell of 1.24 nm² by 27.5 Å, with a dipole correction. Its k-mesh is 2×2 shifted for structures and 3×3 for energies, which are extrapolated from a Gaussian smearing of 0.2 eV. Each energy had a search for lower electronic states. rev-vdW-DF2's also tested for a magnet, and the other methods have spin only where it found one. In a bond or a structure the slab's atoms are marked (s) and the layer's (l), and z is from the slab's highest atom under the layer alone. Atoms count as bonded within 1.22 times the sum of their covalent radii plus 0.1 Å, and hollows of different stacking aren't told apart. Wavenumbers are with the slab held still, so by the reduced mass the stretch of a bond to one of its atoms is too low, by up to about half where that atom is much the lighter. The layer is held still too, so the stretch of a heavy atom's bond to one of its light atoms can be several times too low. The layer's copies are spectators, and whatever the equation names is added to them. Every structure has that same count, which stay whole on the slab but are arranged anew, and its energy is taken against the layer alone, as its own search arranged it, which needn't be the lowest way. What is added can squeeze the spectators into the rest of a small cell, which can cost more than on a wide face at this coverage. Only a metal atom that is added, bare or in a complex, may bond to spectators, and not if one of its ligands is their like. Any other bond to one counts as another species, and so as another step. Whether such a layer would form, or last at a process's temperature, isn't tested here.", "the_layer_alone_in_rev-vdW-DF2": {"copies_by_their_bonds": {"O to 2 Si": 9, "O to 1 Mo and 2 Si": 6}, "it_rebuilds_the_face": "It moves atoms of the slab by up to about 1.5 Å."}, "known_errors": ["Against 9 binding energies of H, O and small molecules on Ru, Rh and Ir, derived from measurements, the mean absolute error was 0.33 eV (29% of the mean size) in rev-vdW-DF2, 0.49 (43%) in r²SCAN+rVV10, 0.33 (29%) in optB88-vdW and 0.29 (25%) in RPBE. In rev-vdW-DF2, all of them were too strong. RPBE's error is mostly that of NH₃ and two alkanes, which it binds too weakly or not at all. In rev-vdW-DF2, 7 differences between them of over 0.2 eV (0.61 on average) were 25% off, and 100% had the right sign. So rev-vdW-DF2 missed our pass mark (0.2 eV and 25%, with differences under 50% off and 85% right in sign). Trends between faces are barely tested. No measured case had a halogen, a precursor or a large ligand, or was on Mo or a compound.", "That check is of clean faces. Among spectators only two values were checked, water's binding among O on Ru and CO's barrier to burning among O on Rh (with 0.44 of a layer, against the measured 0.5), and the mean absolute error was 0.18 eV (20% of the mean size) in rev-vdW-DF2, 0.33 (37%) in r²SCAN+rVV10, 0.18 (21%) in optB88-vdW and 0.27 (30%) in RPBE. These are too few for a pass.", "A lower arrangement may exist. A fragment that is no step's reactant has seldom had such a start.", "Of 161 random states and tops on covered faces, a search twice as long from another seed found one lower by over 0.1 eV for 29 (18%), by 1.12 eV at most, and only a higher one for 25. It found one for 1 of the 2 that had none.", "In 14 random cases with no spin in the narrower cells, VASP's r²SCAN+rVV10 gave the saddles' heights over their two ends within 0.008 eV of this program's on average (1.0% of their mean size), and 0.04 eV at worst."], "search": "The learned potential PET-MAD relaxed 56 starts, and then 32 changes to the lowest. The starts brought the free molecule down onto the layer or into a hole in it, or took its poses from the clean face, so a lower form may lie behind a barrier. Some were set aside, as one of the slab's atoms left its site (4 starts). Another learned potential relaxed the lowest again. DFT relaxed 5 of the proposed structures.", "reaction": "SiCl4(g) → SiCl4*", "its_energy_eV": {"covered": {"rev-vdW-DF2": -0.52, "r²SCAN+rVV10": -0.57, "optB88-vdW": -0.68, "RPBE": 0.27, "range": "0.95 eV, 186% of their mean size (0.16 eV without RPBE)", "signs": "differ, but only by RPBE's"}, "clean": {"rev-vdW-DF2": -0.41, "r²SCAN+rVV10": -0.42, "optB88-vdW": -0.52, "RPBE": 0.23}}, "rise_from_the_clean_face_eV": {"rev-vdW-DF2": -0.11, "r²SCAN+rVV10": -0.15, "optB88-vdW": -0.17, "RPBE": 0.04, "range": "0.21 eV, 179% of their mean size (0.06 eV without RPBE)", "signs": "differ, but only by RPBE's"}, "in_rev-vdW-DF2": {"bonded": "no bond to the slab", "bonded_on_the_clean_face": "no bond to the slab", "bonds_to_the_slab_Å": "none, and the nearest contact is 3.30 Å", "own_bonds_Å": {"Cl1–Si2": 2.05, "Si2–Cl3": 2.05, "Si2–Cl4": 2.02, "Si2–Cl5": 2.03}, "bader_charge_e": 0.02, "bader_charges_e": {"Cl1": -0.72, "Si2": 2.86, "Cl3": -0.71, "Cl4": -0.7, "Cl5": -0.71}, "work_function_eV": {"the_layer_alone": 5.82, "with_it": 5.51}, "wavenumbers_cm-1": "20 25 26 39 41 51 141 145 207 210 211 394 560 587 605", "to_the_nearest_spectators_Å": ["Cl1–O(l) 3.15", "Cl3–O(l) 3.23", "Cl4–O(l) 3.35"], "structure_Å": "Cl1 0.00 0.00 2.39; Si2 -0.47 1.67 3.48; Cl3 -1.99 2.66 2.51; Cl4 1.16 2.85 3.65; Cl5 -1.14 1.10 5.30; O(l) 0.40 -2.63 0.71; O(l) -4.52 2.67 0.51; O(l) 0.54 3.90 0.53"}, "doubts": ["Some of these results are doubtful; see the notes after them."], "notes_on_the_results": {"doubts": ["SiCl4*, with the layer, moves an atom of the slab by about 1.46 Å, so it doesn't simply lie on the face as that was cut."]}, "run_times": ["a search for a fragment's layers with the learned potential PET-MAD (105 atoms): 2,355 s on 16 vCPUs (AMD EPYC).", "anneals by molecular dynamics, and relaxations with a learned potential, and not DFT (99 atoms): 109 s on one shared H100.", "relaxations with a learned potential, and not DFT, 2 runs (99 to 104 atoms): 1 to 2 s each on one shared H100.", "rev-vdW-DF2 relaxation of a slab in our DFT code, 9 runs (99 to 104 atoms): 56 to 513 s each on 16 vCPUs (AMD EPYC, Intel Xeon).", "rev-vdW-DF2 single point on a slab in our DFT code, with a search for lower electronic states, 4 runs (99 to 104 atoms): 34 to 382 s each on 16 vCPUs (AMD EPYC).", "a search for a fragment's poses with the learned potential PET-MAD (89 atoms): 481 s on 16 vCPUs (AMD EPYC).", "a search for a fragment's poses among spectators with the learned potential PET-MAD (104 atoms): 649 s on 16 vCPUs (Intel Xeon).", "r²SCAN+rVV10 single point on a slab in our DFT code, with a search for lower electronic states, 2 runs (99 to 104 atoms): 184 to 472 s each on 16 vCPUs (AMD EPYC, Intel Xeon).", "optB88-vdW single point on a slab in our DFT code, with a search for lower electronic states, 2 runs (99 to 104 atoms): 73 to 97 s each on 16 vCPUs (AMD EPYC, Intel Xeon).", "RPBE single point on a slab in our DFT code, with a search for lower electronic states, 2 runs (99 to 104 atoms): 50 to 51 s each on 16 vCPUs (AMD EPYC, Intel Xeon).", "rev-vdW-DF2 force constants of an adsorbate by finite differences in our DFT code (104 atoms): 1,276 s on 16 vCPUs (Intel Xeon)."]}